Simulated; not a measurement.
{"formula": "Cs6AlSb3", "space_group": "P2_1/m", "property": "effective masses", "method": {"name": "r²SCAN+rVV10 without spin–orbit coupling or phonons, as the bare bands' conductivity masses, averaged over each edge's carriers at 300 K", "program": "The DFT code and BoltzTraP2 26.3.1", "known_error": "In our tests against HSE06 with spin–orbit coupling, r²SCAN's mean masses were 8% off for the electrons of 12 semiconductors and 13% off for the holes of nine, which were mostly too light."}, "notes": ["A carrier's mass is the harmonic mean over directions.", "The distance to the next band is the least at one k-point, among the states within 0.1 eV of the edge.", "A density-of-states mass gives the effective density of states at 300 K, and can lie under the conductivity mass where a band isn't parabolic.", "Spin–orbit coupling on its heavy atoms can change the masses markedly.", "Coordinates of k are in the reciprocal axes of the conventional cell.", "The remaining notes are on the crystal's structure and ground state.", "Without spin–orbit coupling, a narrow gap in r²SCAN+rVV10 of a compound of Sb, Te, Hg or Tl can be too wide as well as too narrow."], "values": {"electron_mass_mₑ": 0.55, "electron_masses_by_direction_mₑ": {"at 15° from the normal to the bc plane": 0.39, "at 15° from c": 0.51, "along b": 1.1}, "electron_density_of_states_mass_mₑ": 0.55, "effective_density_of_conduction_states_at_300_K_per_cm3": 1e+19, "conduction_bottom_at": "Γ", "distance_to_the_next_conduction_band_eV": 0.11, "hole_mass_mₑ": 1.5, "hole_masses_by_direction_mₑ": {"at 4° from the normal to the ab plane": 1.2, "along b": 1.5, "at 4° from a": 1.9}, "hole_density_of_states_mass_mₑ": 1.2, "effective_density_of_valence_states_at_300_K_per_cm3": 3.5e+19, "valence_top_at": "zone-boundary point k = (0.5, 0, 0)", "distance_to_the_next_valence_band_eV": 0.09}, "structure": {"cell": {"a": 10.8, "b": 6.486, "c": 12.664, "beta": 101.09}, "sites": [["Cs", "2e", 0.0429, 0.25, 0.0776], ["Cs", "2e", 0.0516, 0.25, 0.4462], ["Cs", "2e", 0.37, 0.25, 0.9823], ["Cs", "2e", 0.3821, 0.25, 0.3262], ["Cs", "2e", 0.3998, 0.25, 0.6348], ["Cs", "2e", 0.7414, 0.25, 0.215], ["Al", "2e", 0.826, 0.25, 0.7209], ["Sb", "2e", 0.0728, 0.25, 0.7678], ["Sb", "2e", 0.6902, 0.25, 0.8762], ["Sb", "2e", 0.7125, 0.25, 0.5182]], "relaxed_in": "r²SCAN+rVV10", "starting_structure": "a measured one from the Crystallography Open Database"}, "ground_state": {"method": "r²SCAN+rVV10", "program": "dft", "energy_above_hull_meV_per_atom": 0, "magnetic_order": "none"}, "run_times": {"this_property": ["r²SCAN+rVV10 single point with band energies, 6 runs (20 atoms, 12 k-points): from 25 s (bands at 25 k-points) to 1.7 min (bands at 320 k-points) on 16 vCPUs (AMD EPYC), summing to 6.0 min.", "BoltzTraP2, band interpolation and Boltzmann transport (20 atoms, 8 bands, 539 irreducible k-points): 18 s on 4 vCPUs (AMD EPYC).", "Together these used 96 vCPU-minutes."]}}